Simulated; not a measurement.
{"formula": "Bi17W3O33", "space_group": "P1", "property": "surface energy and band edges", "of": {"face": "(1 0 -1)", "terminations": ["Bi (out of BiO3), with O (out of BiO) at 0.61 Å and Bi at 1.11 Å beneath it as cut", "Bi (out of BiO), with 3 O (out of BiO3) at 0.70 Å and Bi at 0.90 Å beneath it as cut"]}, "method": {"name": "r²SCAN+U (U = 3 eV on W) on a slab", "program": "dft"}, "notes": ["The cut isn't flat, but goes round some atoms.", "The cut breaks 8.2 Bi–O (2.18 to 2.65 Å) bonds per nm², besides 6.2 Bi–O (2.78 to 3.08 Å) contacts, for the two new faces together.", "The slab's two sides differ, so its energy and stress are their means, and any pair of numbers is in the order of the terminations.", "In the slab's middle, the orbitals that have a U started from the crystal's own filling. Near its faces they went on from a thinner slab's, which had started from that too. The free atoms were slightly shaken. The outer ions' other fillings weren't searched, and one may lie lower.", "The slab is bare and stoichiometric. A learned potential (PET-OMat) chose its cut and starting positions, from which r²SCAN+U relaxed it, with its middle held.", "The values leave out spin–orbit coupling.", "The remaining notes are on the crystal's structure and ground state.", "The gap in r²SCAN+U may be too narrow, but a U on Mo or W can also open a gap in a crystal that is really a metal.", "The magnetic orders were compared without spin–orbit coupling, which is strong on W, and can change which is lowest.", "r²SCAN+U can choose the wrong magnetic order, or give one to a crystal that really has none.", "A U can give moments to a compound with one d electron that really has none, as it does the metal SrVO₃, and VO₂, whose ions really pair."], "caution": "Some of these results are doubtful; see the notes after them.", "values": {"mean_surface_energy_J_per_m2": null, "ionisation_energy_eV": null, "electron_affinity_eV": null}, "structure": {"cell": {"a": 10.248, "b": 10.281, "c": 10.488, "alpha": 108.45, "beta": 116.67, "gamma": 101.93}, "sites": [["Bi", "1a", 0, 0, 0], ["Bi", "1a", 0.0059, 0.9226, 0.3333], ["Bi", "1a", 0.1036, 0.8092, 0.6952], ["Bi", "1a", 0.1793, 0.6388, 0.3768], ["Bi", "1a", 0.2459, 0.5183, 0.7436], ["Bi", "1a", 0.2762, 0.3974, 0.0684], ["Bi", "1a", 0.3161, 0.2892, 0.4146], ["Bi", "1a", 0.391, 0.2175, 0.772], ["Bi", "1a", 0.42, 0.113, 0.1349], ["Bi", "1a", 0.463, 1.0036, 0.483], ["Bi", "1a", 0.5116, 0.8774, 0.8059], ["Bi", "1a", 0.5788, 0.799, 0.1825], ["Bi", "1a", 0.6782, 0.5944, 0.8863], ["Bi", "1a", 0.6939, 0.5003, 0.2271], ["Bi", "1a", 0.7636, 0.4007, 0.5805], ["Bi", "1a", 0.8085, 0.2874, 0.9508], ["Bi", "1a", 0.9617, 0.103, 0.628], ["W", "1a", 0.0973, 0.71, 0.0374], ["W", "1a", 0.5822, 0.6849, 0.5153], ["W", "1a", 0.8817, 0.2153, 0.2666], ["O", "1a", 0.0489, 0.3205, 0.481], ["O", "1a", 0.0471, 0.9932, 0.7696], ["O", "1a", 0.0584, 0.1342, 0.2449], ["O", "1a", 0.0882, 0.7981, 0.4812], ["O", "1a", 0.1814, 0.9092, 0.0403], ["O", "1a", 0.188, 0.3014, 0.8036], ["O", "1a", 0.218, 0.8287, 0.2884], ["O", "1a", 0.2394, 0.1967, 0.1379], ["O", "1a", 0.2739, 0.6521, 0.6224], ["O", "1a", 0.2702, 0.6756, 0.0602], ["O", "1a", 0.3156, 0.1234, 0.5075], ["O", "1a", 0.3429, 0.965, 0.8388], ["O", "1a", 0.4043, 0.4221, 0.7263], ["O", "1a", 0.3754, 0.5313, 0.3481], ["O", "1a", 0.4486, 0.8072, 0.5428], ["O", "1a", 0.4546, 0.3053, 0.0885], ["O", "1a", 0.4934, 0.7258, 0.9363], ["O", "1a", 0.5019, 0.2171, 0.3921], ["O", "1a", 0.4965, 0.5665, 0.1371], ["O", "1a", 0.5542, 0.1023, 0.7419], ["O", "1a", 0.6731, 0.4005, 0.7214], ["O", "1a", 0.6363, 0.6999, 0.7202], ["O", "1a", 0.6522, 0.3864, 0.9829], ["O", "1a", 0.6914, 0.8184, 0.4868], ["O", "1a", 0.7298, 0.2709, 0.2805], ["O", "1a", 0.6798, 0.5389, 0.4786], ["O", "1a", 0.7683, 0.1136, 0.0283], ["O", "1a", 0.7717, 0.7331, 0.2146], ["O", "1a", 0.8009, 0.0281, 0.2525], ["O", "1a", 0.9382, 0.8066, 0.0477], ["O", "1a", 0.9558, 0.3826, 0.225], ["O", "1a", 0.9741, 0.6189, 0.8162], ["O", "1a", 0.9893, 0.561, 0.0582]], "relaxed_in": "r²SCAN+U (U = 3 eV on W)", "starting_structure": "a calculated one from the Alexandria database", "slab": {"atoms": 159, "thickness_A": 26.4, "surface_cell": {"a": 10.28, "b": 10.6, "gamma": 62.8}}}, "ground_state": {"method": "r²SCAN+U", "program": "dft", "energy_above_hull_meV_per_atom": 53, "magnetic_order": "ferromagnetic", "kind_of_order_is_decided_in_this_method": false}, "notes_on_the_results": {"notes": ["Those differ slightly, which adds to the error of any difference between the runs, and can by itself fail a check.", "The slab, or the cell that it's set against, may not have kept the crystal's state of spins and orbitals, since the slab has under a quarter of that cell's gap. More than 3.5 Å below the face, neighbouring atoms move 1.4 Å against each other as the slab relaxes, so it may no longer be a piece of this crystal. So its figures are unreliable, and none is given as a value.", "The remaining notes are on the crystal's structure and ground state.", "The crystal's relaxation moved far from the starting structure.", "The magnetic order is undecided, since the lowest states are too close to rank with confidence. The spins lie 10.2 Å or more apart and hardly couple, so they would be paramagnetic at all but the lowest temperatures.", "The ground state's band edges weren't searched for again with spin–orbit coupling, so its gap with that may be too wide."], "on_the_method": {"known_error": "None applies, since it gives no value."}}, "run_times": {"this_property": ["The learned potential PET-OMat, first guess at the structure, which DFT may not use (53 atoms): 19 s on 4 vCPUs (AMD EPYC).", "The learned potential PET-OMat, screening and relaxations of candidate slabs, 8 runs: from 9 s (at most 96 atoms) to 16 min (at most 200 atoms, 14 faces) on 16 vCPUs, summing to 26 min.", "r²SCAN+U single point, 12 runs (spin-polarised): from 21 s (53 atoms, 12 k-points) to 22 min (159 atoms, 9 k-points, cell with vacuum) on 16 vCPUs, summing to 80 min.", "r²SCAN+U single point, 8 runs (spin-polarised): from 9.2 min (53 atoms, 288 k-points) to 92 min (159 atoms, 36 k-points, cell with vacuum) on 32 vCPUs (Intel Xeon), summing to 4.5 h.", "r²SCAN+U single point, out of memory (159 atoms, 36 k-points, spin-polarised, cell with vacuum): 25 s on 32 vCPUs (Intel Xeon).", "r²SCAN+U relaxation in a fixed cell, 3 runs (spin-polarised): from 2.4 min (53 atoms, 12 k-points, 9 steps) to 14 min (106 atoms, 4 k-points, cell with vacuum, 12 steps) on 16 vCPUs (Intel Xeon), summing to 23 min.", "r²SCAN+U relaxation in a fixed cell (159 atoms, 9 k-points, spin-polarised, cell with vacuum, 24 steps): 46 min on 32 vCPUs (Intel Xeon).", "r²SCAN+U single point with band energies, 2 runs (spin-polarised): 37 s (53 atoms, 8 k-points, bands at 1 k-point) and 31 min (159 atoms, 9 k-points, bands at 14 k-points, cell with vacuum) on 16 vCPUs (Intel Xeon).", "r²SCAN+U single point (159 atoms, 4 k-points, spin-polarised, cell with vacuum): 44 min on 32 vCPUs (Intel Xeon).", "HSE06 single point with band energies, 2 runs (53 atoms, 8 k-points, bands at 3 k-points, spin-polarised): 2.8 to 4.5 min each on 32 vCPUs.", "PBEsol+U single point, 2 runs (53 atoms, 8 k-points, spin-polarised): 19 s each on 16 vCPUs (AMD EPYC).", "PBEsol+U search for the lowest filling of the orbitals (53 atoms, 8 k-points, spin-polarised, light settings): 3.1 min on 16 vCPUs (AMD EPYC).", "Together these used 242 vCPU-hours.", "These runs were for 6 cuts of its faces together."]}}